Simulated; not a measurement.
{"series": "Capture at the levels of Pd_Hf in monoclinic HfO₂", "what_changes": "the charge", "about": "These values are gathered from the members' own records, and the series may have further members that aren't given here. A pair of members is compared in the methods that have both. The methods disagree on it if two put it in opposite orders, each by more than any stated margin, and it's otherwise too close to tell if one is within that margin. Signs are counted likewise. A percentage is null where the mean size is within the margin. Agreement between methods doesn't show that they're right.", "quantities": [{"quantity": "the level above the valence band, in eV", "methods_and_checks": ["DFT, in supercells of 120 to 224 sites, with the screened hybrid HSE06, r²SCAN with 1/ε∞ of exact exchange (DD-r²SCAN), the middle-range hybrid HISS and plain r²SCAN. Each has its own band edges and its own curves, along the line between the two charges' minima. A small v is a vacancy. HSE06's levels passed their lab check, missing 55 measured ones, mostly in Si, Ge and GaN, by 0.13 eV on average (10% of the gap), while HISS's and r²SCAN's failed it. HSE06's differences within a host missed by 0.14 eV, nearly their own mean size, its only three in oxides were about 0.4 eV too shallow, and no gate oxide or silicon nitride was checked."], "members": [{"member": "(+2/+1)", "note": "Its own record has further notes.", "HSE06": 0.26, "DD-r²SCAN": 0.74, "HISS": 0.76}, {"member": "(+1/0)", "note": "Its own record has further notes. It's outside the gap in r²SCAN.", "HSE06": 0.51, "HISS": 1.03, "r²SCAN": -0.08}, {"member": "(0/-1)", "HSE06": 2.33, "DD-r²SCAN": 2.62, "HISS": 2.66, "r²SCAN": 1.79}, {"member": "(-2/-3)", "HSE06": 4.41, "DD-r²SCAN": 4.73, "HISS": 4.98, "r²SCAN": 3.65}, {"member": "(-3/-4)", "note": "Its own record has further notes. In Pd_Hf(-4), Pd has left its site.", "HSE06": 4.81, "DD-r²SCAN": 5.44, "HISS": 5.79, "r²SCAN": 3.9}]}, {"quantity": "the mean of the two charges' relaxation energies, in eV", "methods_and_checks": ["DFT, in supercells of 120 to 224 sites, with the screened hybrid HSE06, r²SCAN with 1/ε∞ of exact exchange (DD-r²SCAN), the middle-range hybrid HISS and plain r²SCAN. Each has its own band edges and its own curves, along the line between the two charges' minima. A small v is a vacancy. These missed their lab check: 20 in HSE06, mostly in GaN, were too large by 0.17 eV on average (53% of their mean), as an offset and not a factor, though changes within a host were good to 28%."], "members": [{"member": "(+2/+1)", "note": "Its own record has further notes. HSE06's rests on an extended curve.", "HSE06": 0.92, "DD-r²SCAN": 1.01, "HISS": 1.11}, {"member": "(+1/0)", "note": "Its own record has further notes. HSE06's and r²SCAN's rest on an extended curve.", "HSE06": 0.99, "DD-r²SCAN": 1.07, "HISS": 1.16}, {"member": "(0/-1)", "HSE06": 1.21, "DD-r²SCAN": 1.26, "HISS": 1.35, "r²SCAN": 1.06}, {"member": "(-2/-3)", "HSE06": 1.32, "DD-r²SCAN": 1.38, "HISS": 1.48, "r²SCAN": 1.14}, {"member": "(-3/-4)", "note": "Its own record has further notes. In Pd_Hf(-4), Pd has left its site.", "HSE06": 1.93, "DD-r²SCAN": 2.01, "HISS": 2.1, "r²SCAN": 1.73}]}, {"quantity": "the classical barrier to capturing an electron, in eV, where the level is in the gap and the curves give one under 2.5", "methods_and_checks": ["DFT, in supercells of 120 to 224 sites, with the screened hybrid HSE06, r²SCAN with 1/ε∞ of exact exchange (DD-r²SCAN), the middle-range hybrid HISS and plain r²SCAN. Each has its own band edges and its own curves, along the line between the two charges' minima. A small v is a vacancy. These missed their lab check: half of 16 in HSE06 were 0.12 to 2.3 eV where the measured activation energy is under 0.09, so a high one doesn't show that the real capture is slow."], "members": [{"member": "(+2/+1)", "note": "Its own record has further notes. HSE06's is over 2.5."}, {"member": "(+1/0)", "note": "Its own record has further notes. HSE06's is over 2.5."}, {"member": "(0/-1)", "note": "HSE06's, DD-r²SCAN's, HISS's and r²SCAN's rest on an extended curve."}, {"member": "(-2/-3)", "HSE06": 0.0, "DD-r²SCAN": 0.05, "HISS": 0.0, "r²SCAN": 0.01}, {"member": "(-3/-4)", "note": "Its own record has further notes. In Pd_Hf(-4), Pd has left its site."}]}, {"quantity": "the classical barrier to capturing a hole, in eV, where the level is in the gap and the curves give one under 2.5", "methods_and_checks": ["DFT, in supercells of 120 to 224 sites, with the screened hybrid HSE06, r²SCAN with 1/ε∞ of exact exchange (DD-r²SCAN), the middle-range hybrid HISS and plain r²SCAN. Each has its own band edges and its own curves, along the line between the two charges' minima. A small v is a vacancy. These missed their lab check: half of 16 in HSE06 were 0.12 to 2.3 eV where the measured activation energy is under 0.09, so a high one doesn't show that the real capture is slow."], "members": [{"member": "(+2/+1)", "note": "Its own record has further notes.", "DD-r²SCAN": 0.02, "HISS": 0.03}, {"member": "(+1/0)", "note": "Its own record has further notes. HSE06's rests on an extended curve.", "HSE06": 0.06, "DD-r²SCAN": 0.0, "HISS": 0.0}, {"member": "(0/-1)"}, {"member": "(-2/-3)"}, {"member": "(-3/-4)", "note": "Its own record has further notes. In Pd_Hf(-4), Pd has left its site. HSE06's is not found, as too few points count."}]}]}